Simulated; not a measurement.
{"formula": "CrPd15Sn4", "space_group": "P4/mmm", "property": "relaxed structure and formation energy", "method": {"name": "r²SCAN", "program": "dft", "known_error": "On magnetic metals in our tests, it missed measured formation enthalpies by 0.08 eV per atom and volumes by 2% on average. Its competing phases and elements may have used any of our builds. Put on one zero, their energies agreed within 0.13 meV per atom in nine of ten, but about one magnetic run in fifty ended in another state."}, "notes": ["A learned potential took the relaxation's first steps, and DFT finished it. No distortion of lower symmetry was looked for, except any that an order of spins or orbitals brings, so the crystal may be unstable against one.", "The values with spin–orbit coupling rest on a further run, with no atom moved and the spins started along c. All the others leave it out.", "The hull is built from a list of measured and predicted phases of these elements, in the same method. Most of those were relaxed by a learned potential and then loosely by DFT, which in a few left the potential's cell as it was.", "In our tests the cohesive energies of 22 transition metals missed by 0.4 eV per atom on average, and a compound carries its elements' errors in proportion.", "The states at the Fermi level are averaged over about 0.1 eV.", "A label such as Pd1 counts that element's sites, in the structure's order.", "Our list of phases has no other structure of this formula, so none was compared.", "r²SCAN puts the magnetic metals Cr, Fe and Co too low in energy beside many of their compounds, so one that has been made can seem unstable, most of all where that element is among its competing phases. In our tests, the formation energies of CoSb, Co₂P, Zr₂Co, HfCo₂, FeGe, FeSi and Cr₃Si lay about 0.1 to 0.2 eV per atom above measured ones, but those of Pt's alloys with Cr or Fe (CrPt₃, FePt, FePt₃ and Fe₃Pt) lay about as far below. r²SCAN puts grey tin, the reference for Sn, about 0.1 eV per atom too far below white tin, the metal (against the real difference in Mehl et al., arXiv:2010.07168). So a metal's formation energy can be about 0.1 eV too high for each Sn atom, as our fit to measured intermetallics also finds, with a wide scatter. That changes its energy above the hull only where elemental Sn is a competing phase.", "r²SCAN can give a metal moments that are too large, or that the real one lacks, and can choose the wrong order."], "structure": {"cell": {"a": 3.993, "c": 19.793}, "sites": [["Cr", "1a", 0, 0, 0], ["Pd", "1c", 0.5, 0.5, 0], ["Pd", "2e", 0, 0.5, 0.5], ["Pd", "2h", 0.5, 0.5, 0.1964], ["Pd", "2h", 0.5, 0.5, 0.3985], ["Pd", "4i", 0, 0.5, 0.0959], ["Pd", "4i", 0, 0.5, 0.2973], ["Sn", "2g", 0, 0, 0.1964], ["Sn", "2g", 0, 0, 0.3989]], "relaxed_in": "r²SCAN", "before_relaxation": {"source": "a calculated one from the Alexandria database", "space_group": "P4/mmm", "cell": {"a": 4.023, "c": 19.977}, "sites": [["Cr", "1a", 0, 0, 0], ["Pd", "1c", 0.5, 0.5, 0], ["Pd", "2e", 0, 0.5, 0.5], ["Pd", "2h", 0.5, 0.5, 0.1961], ["Pd", "2h", 0.5, 0.5, 0.3984], ["Pd", "4i", 0, 0.5, 0.0951], ["Pd", "4i", 0, 0.5, 0.297], ["Sn", "2g", 0, 0, 0.1957], ["Sn", "2g", 0, 0, 0.3986]]}}, "values": {"formation_energy_eV_per_atom": -0.42, "energy_above_hull_meV_per_atom": 12, "cohesive_energy_eV_per_atom": 4.32, "band_gap_eV": 0.0, "states_at_fermi_level_per_eV_per_atom": 0.44, "unenhanced_sommerfeld_coefficient_mJ_per_K2_per_mol_of_atoms": 1.03, "density_g_per_cm3": 11.17, "volume_Å3_per_atom": 15.78, "magnetic_order": "antiferromagnetic", "kind_of_order_is_decided_in_this_method": true, "net_moment_μB_per_formula_unit": 0.0, "formation_energy_with_spin_orbit_eV_per_atom": -0.415, "band_gap_with_spin_orbit_eV": 0.0, "states_at_fermi_level_with_spin_orbit_per_eV_per_atom": 0.44, "dimensions_of_bonding": 3, "is_polar": false, "nearest_neighbours_Å": {"Cr–Pd": 2.75, "Pd–Pd": 2.75, "Pd–Sn": 2.82}, "neighbours": {"Cr": "12 Pd (8 at 2.75 and 4 at 2.82 Å) [cuboctahedron]", "Pd1": "8 Pd at 2.75 Å and 4 Cr at 2.82 Å [cuboctahedron]", "Pd2, Pd3, Pd4 and Pd6": "8 Pd at 2.82 to 2.83 Å and 4 Sn at 2.82 to 2.83 Å [cuboctahedron]", "Pd5": "2 Cr at 2.75 Å, 8 Pd (2 at 2.75 and 6 at 2.82 Å) and 2 Sn at 2.82 Å [cuboctahedron]", "Sn1 and Sn2": "12 Pd at 2.82 to 2.83 Å [cuboctahedron]"}, "shortest_distances_of_other_pairs_Å": {"Cr–Sn": 3.89, "Cr–Cr": 3.99, "Sn–Sn": 3.99}, "lowest_mixture_of_other_formulas": [{"formula": "Pd3Sn", "space_group": "Pm-3m", "share_of_atoms": 0.8, "formation_energy_eV_per_atom": -0.5, "structure_is_from": "the Materials Project"}, {"formula": "CrPd3", "space_group": "Pm-3m", "share_of_atoms": 0.2, "formation_energy_eV_per_atom": -0.161, "structure_is_from": "the Materials Project"}], "energy_above_that_mixture_meV_per_atom": 12}, "notes_on_the_results": {"notes": ["The formation energy is relative to antiferromagnetic bcc Cr, fcc Pd (ferromagnetic in r²SCAN, unlike the real metal; the moments lower that metal by about 10 meV per Pd atom) and grey Sn."]}, "run_times": {"relaxation_and_ground_state": ["The learned potential PET-OMat, first guess at the structure, which DFT may not use (20 atoms): 9 s on 4 vCPUs (Intel Xeon).", "r²SCAN single point (20 atoms, 32 k-points, spin-polarised): 29 s on 4 vCPUs (Intel Xeon).", "r²SCAN single point, 11 runs (spin-polarised): from 9 s (20 atoms, 196 k-points, light settings) to 1.8 min (40 atoms, 200 k-points) on 16 vCPUs, summing to 9.0 min.", "r²SCAN relaxation, 2 runs (spin-polarised): 17 s (20 atoms, 128 k-points, 5 steps) and 39 s (40 atoms, 81 k-points, 4 steps) on 16 vCPUs (AMD EPYC).", "r²SCAN single point with band energies (40 atoms, 200 k-points, bands at 53 k-points, spin-polarised): 3.5 min on 16 vCPUs (AMD EPYC).", "r²SCAN single point with density of states (40 atoms, 25 k-points, 200-point k-mesh for the density of states, spin-polarised): 66 s on 16 vCPUs (AMD EPYC).", "r²SCAN+SOC single point with density of states (40 atoms, 25 k-points, 200-point k-mesh for the density of states): 5.8 min on 16 vCPUs (AMD EPYC).", "Together these used 5.5 vCPU-hours."]}}